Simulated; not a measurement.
{"formula": "Sr4Pd5P5", "space_group": "Cmcm", "property": "electric field gradients and quadrupole couplings", "method": {"name": "r²SCAN", "program": "dft", "known_error": "In our tests on 74 crystals, 83 quadrupole couplings of various elements lay typically 10% from the measured ones, and within 25% four times in five, though small ones can be far off."}, "notes": ["The gradients are for atoms at rest. Vzz is the tensor's principal value of largest size. A coupling is the size of eQVzz/h, for the isotope's tabulated quadrupole moment Q (Stone, IAEA, INDC(NDS)-0833, 2021). A site's number counts its element's sites in the structure's order."], "caution": "Some of these results are doubtful; see the notes after them.", "values": {"sites": {"Sr1": {"Vzz_1e21_V_per_m2": -2.71, "asymmetry": 0.33, "Vzz_axis": "at 32° to its shortest bond (to Pd)", "isotope": "87Sr", "quadrupole_coupling_size_MHz": 20.0, "highest_NQR_line_MHz": 3.31}, "Sr2": {"Vzz_1e21_V_per_m2": 2.08, "asymmetry": 0.66, "Vzz_axis": "along a", "isotope": "87Sr", "quadrupole_coupling_size_MHz": 15.4, "highest_NQR_line_MHz": 2.47}, "Pd1": {"Vzz_1e21_V_per_m2": null}, "Pd2": {"Vzz_1e21_V_per_m2": null}, "Pd3": {"Vzz_1e21_V_per_m2": null}, "Pd4": {"Vzz_1e21_V_per_m2": null}, "Pd5": {"Vzz_1e21_V_per_m2": null}, "P1": {"Vzz_1e21_V_per_m2": 3.8, "asymmetry": 0.22}, "P2": {"Vzz_1e21_V_per_m2": 7.3, "asymmetry": 0.48}, "P3": {"Vzz_1e21_V_per_m2": 7.71, "asymmetry": 0.43}, "P4": {"Vzz_1e21_V_per_m2": -4.14, "asymmetry": 0.0}, "P5": {"Vzz_1e21_V_per_m2": 2.45, "asymmetry": 0.38}}}, "structure": {"cell": {"a": 4.175, "b": 31.469, "c": 8.645}, "sites": [["Sr", "8f", 0, 0.1936, 0.0043], ["Sr", "8f", 0, 0.4208, -0.0006], ["Pd", "4a", 0, 0, 0], ["Pd", "4c", 0, 0.1183, 0.25], ["Pd", "4c", 0, 0.5, 0.25], ["Pd", "4c", 0, 0.7337, 0.25], ["Pd", "4c", 0, 0.8801, 0.25], ["P", "4c", 0, 0.0424, 0.25], ["P", "4c", 0, 0.2711, 0.25], ["P", "4c", 0, 0.3431, 0.25], ["P", "4c", 0, 0.6562, 0.25], ["P", "4c", 0, 0.9565, 0.25]], "relaxed_in": "r²SCAN", "starting_structure": "a measured one from the Crystallography Open Database"}, "ground_state": {"method": "r²SCAN", "program": "dft", "energy_above_hull_meV_per_atom": 0, "magnetic_order": "none"}, "notes_on_the_results": {"notes": ["In 10²¹ V/m², Vzz comes out as +6.62 (asymmetry 0.01) at Pd1, +13.5 (asymmetry 0.41) at Pd2, +5.04 (asymmetry 0.12) at Pd3, +12.2 (asymmetry 0.29) at Pd4 and +15.0 (asymmetry 0.07) at Pd5. That isn't given as a value, since it's what is left of large parts that cancel, on which our codes have disagreed.", "At P1, P2, P3, P4 and P5, a coarser mesh of k-points may change the gradient by up to a quarter, or by 0.04 × 10²¹ V/m² where it is small."]}, "run_times": {"this_property": ["r²SCAN single point with electric field gradients, 2 runs (28 atoms): 32 s (120 k-points) and 39 s (288 k-points) on 16 vCPUs (AMD EPYC)."]}}